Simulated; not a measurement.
{"material": "amorphous NbTbO₄ on GaN", "family": "amorphous insulators on GaN and silicon carbide", "design": {"channel": "GaN", "host": "Nb", "guest": "Tb", "share": 0.5, "nitrogen": 0}, "what": "one periodic stack of amorphous NbTbO₄ and GaN(0001), with two interfaces", "formula": "Ga120Nb17Tb17H18N120O77", "method": "Quenched from the melt with the learned potential PET-MAD, and partly relaxed in r²SCAN (our DFT code) with the channel's inner planes held. The barriers use this stack's line-up, HSE06 edges for the channel, and dielectric-dependent PBE0 edges for the vibrating glass. The channel is two mirrored halves, whose backs are capped with hydrogen and face each other across a gap.", "check_against_measurements": {"summary": "Barriers for holes were compared with 18 photoemission values from three groups, mostly of simple oxides on GaN. A change of insulator within one group's values was 0.63 eV off, against 1.03 eV for predicting no change, but among the metal oxides alone it was hardly better than predicting no change. Barriers for electrons failed the same check (1.6 eV off, no better than no change), and oxynitrides, the interface's own dipole and the other properties are unchecked.", "properties": {"barrier for holes": {"bar": "missed, with an error in a change of 0.63 eV, where 0.5 was allowed and predicting no change gives 1.03", "least_change_taken_as_resolved": "0.65 eV"}}, "failed": {"barrier for electrons": "an error in a change of 1.63 eV, against a bar of 0.50 and 1.60 for predicting no change"}}, "known_limit": "Against 12 measured cases on GaN and SiC, ten of this method's conduction edges were within about 0.8 eV, as often high as low. MgO's was about 3 eV too low, and that of an oxide of Al and Ti 1.5 eV too high. So a change in the barrier for electrons between insulators was no better than predicting none. Where our DFT code holds a lanthanide's 4f shell in the core, it uses pslibrary's PAW files with an added f projector. That projector was set by agreement with VASP, so a repeat in VASP isn't wholly independent.", "caveats": ["The learned potential treated Tb as Y. DFT has Tb with its 4f shell in the core, so the edges leave out any 4f levels.", "By our own rule, a cell is partly crystallised if its cations' strongest Bragg peak is over half a perfect crystal's. Glassy ones have 0.15 to 0.4 of it, and some lie between.", "The hybrid's gaps of these glasses can miss those of real films by about 2 eV either way. Silica's is 9.9 eV against a measured 8.9 (Afanas'ev and Stesmans, 2000), and MgO's barriers on GaN are 2.3 eV for holes and 0.1 for electrons, against a measured 1.2 and 2.8 (Supardan and colleagues, 2019)."], "quench_ps": 13.8, "partly_crystallised": false, "strongest_bragg_peak_of_the_cations": 0.338, "barriers_ev": {"electrons": 0.776, "holes": 1.476}, "r2scan_gap_at_one_k_point_ev": 2.325, "largest_force_left_ev_angstrom": 0.167, "structure_from_learned_potential": {"lattice_angstrom": [[9.567, 5.524, 0.0], [-9.567, 5.524, 0.0], [0.0, 0.0, 48.422]], "sites_fractional": [["Ga", 0.996, 0.5044, 0.5816], ["Ga", 0.1673, 0.8356, 0.5731], ["Ga", 0.0035, 0.0062, 0.5814], ["Ga", 0.1733, 0.3362, 0.5815], ["Ga", 0.3325, 0.6668, 0.5783], ["Ga", 0.3342, 0.1761, 0.5808], ["Ga", 0.5056, 0.506, 0.5765], ["Ga", 0.6641, 0.8334, 0.5818], ["Ga", 0.4992, 0.9973, 0.5822], ["Ga", 0.6656, 0.336, 0.5807], ["Ga", 0.8329, 0.672, 0.5808], ["Ga", 0.8336, 0.1682, 0.5733], ["N", 0.1627, 0.666, 0.5656], ["N", 0.3355, 0.0055, 0.5675], ["N", 0.1669, 0.1699, 0.5664], ["N", 0.3341, 0.5014, 0.5653], ["N", 0.5005, 0.8355, 0.5664], ["N", 0.5024, 0.3354, 0.5653], ["N", 0.6715, 0.6752, 0.5655], ["N", 0.8321, 1.0, 0.5666], ["N", 0.6644, 0.1664, 0.5669], ["N", 0.8317, 0.5032, 0.5668], ["N", 0.0009, 0.8377, 0.5663], ["N", 0.0032, 0.338, 0.568], ["Ga", 0.166, 0.6651, 0.5251], ["Ga", 0.3356, 0.0027, 0.5259], ["Ga", 0.1668, 0.1672, 0.5264], ["Ga", 0.3333, 0.4998, 0.5256], ["Ga", 0.5009, 0.8339, 0.5264], ["Ga", 0.5005, 0.3334, 0.5257], ["Ga", 0.6677, 0.6684, 0.5258], ["Ga", 0.8327, 0.9978, 0.5258], ["Ga", 0.6647, 0.1667, 0.5258], ["Ga", 0.8329, 0.5005, 0.5266], ["Ga", 0.9982, 0.8336, 0.5256], ["Ga", 0.0027, 0.3358, 0.5261], ["N", 0.0, 0.5, 0.5126], ["N", 0.1667, 0.8333, 0.5126], ["N", 0.0, 0.0, 0.5126], ["N", 0.1667, 0.3333, 0.5126], ["N", 0.3333, 0.6667, 0.5126], ["N", 0.3333, 0.1667, 0.5126], ["N", 0.5, 0.5, 0.5126], ["N", 0.6667, 0.8333, 0.5126], ["N", 0.5, 0.0, 0.5126], ["N", 0.6667, 0.3333, 0.5126], ["N", 0.8333, 0.6667, 0.5126], ["N", 0.8333, 0.1667, 0.5126], ["Ga", 0.0, 0.5, 0.4722], ["Ga", 0.1667, 0.8333, 0.4722], ["Ga", 0.0, 0.0, 0.4722], ["Ga", 0.1667, 0.3333, 0.4722], ["Ga", 0.3333, 0.6667, 0.4722], ["Ga", 0.3333, 0.1667, 0.4722], ["Ga", 0.5, 0.5, 0.4722], ["Ga", 0.6667, 0.8333, 0.4722], ["Ga", 0.5, 0.0, 0.4722], ["Ga", 0.6667, 0.3333, 0.4722], ["Ga", 0.8333, 0.6667, 0.4722], ["Ga", 0.8333, 0.1667, 0.4722], ["N", 0.1667, 0.6667, 0.4589], ["N", 0.3333, 1.0, 0.4589], ["N", 0.1667, 0.1667, 0.4589], ["N", 0.3333, 0.5, 0.4589], ["N", 0.5, 0.8333, 0.4589], ["N", 0.5, 0.3333, 0.4589], ["N", 0.6667, 0.6667, 0.4589], ["N", 0.8333, 1.0, 0.4589], ["N", 0.6667, 0.1667, 0.4589], ["N", 0.8333, 0.5, 0.4589], ["N", 0.0, 0.8333, 0.4589], ["N", 1.0, 0.3333, 0.4589], ["Ga", 0.1667, 0.6667, 0.4185], ["Ga", 0.3333, 1.0, 0.4185], ["Ga", 0.1667, 0.1667, 0.4185], ["Ga", 0.3333, 0.5, 0.4185], ["Ga", 0.5, 0.8333, 0.4185], ["Ga", 0.5, 0.3333, 0.4185], ["Ga", 0.6667, 0.6667, 0.4185], ["Ga", 0.8333, 1.0, 0.4185], ["Ga", 0.6667, 0.1667, 0.4185], ["Ga", 0.8333, 0.5, 0.4185], ["Ga", 0.0, 0.8333, 0.4185], ["Ga", 1.0, 0.3333, 0.4185], ["N", 0.0, 0.5, 0.4053], ["N", 0.1667, 0.8333, 0.4053], ["N", 0.0, 0.0, 0.4053], ["N", 0.1667, 0.3333, 0.4053], ["N", 0.3333, 0.6667, 0.4053], ["N", 0.3333, 0.1667, 0.4053], ["N", 0.5, 0.5, 0.4053], ["N", 0.6667, 0.8333, 0.4053], ["N", 0.5, 0.0, 0.4053], ["N", 0.6667, 0.3333, 0.4053], ["N", 0.8333, 0.6667, 0.4053], ["N", 0.8333, 0.1667, 0.4053], ["Ga", 0.0, 0.5, 0.3649], ["Ga", 0.1667, 0.8333, 0.3649], ["Ga", 0.0, 0.0, 0.3649], ["Ga", 0.1667, 0.3333, 0.3649], ["Ga", 0.3333, 0.6667, 0.3649], ["Ga", 0.3333, 0.1667, 0.3649], ["Ga", 0.5, 0.5, 0.3649], ["Ga", 0.6667, 0.8333, 0.3649], ["Ga", 0.5, 0.0, 0.3649], ["Ga", 0.6667, 0.3333, 0.3649], ["Ga", 0.8333, 0.6667, 0.3649], ["Ga", 0.8333, 0.1667, 0.3649], ["N", 0.1667, 0.6667, 0.3517], ["N", 0.3333, 1.0, 0.3517], ["N", 0.1667, 0.1667, 0.3517], ["N", 0.3333, 0.5, 0.3517], ["N", 0.5, 0.8333, 0.3517], ["N", 0.5, 0.3333, 0.3517], ["N", 0.6667, 0.6667, 0.3517], ["N", 0.8333, 1.0, 0.3517], ["N", 0.6667, 0.1667, 0.3517], ["N", 0.8333, 0.5, 0.3517], ["N", 0.0, 0.8333, 0.3517], ["N", 1.0, 0.3333, 0.3517], ["H", 0.3333, 1.0, 0.3306], ["H", 0.1667, 0.1667, 0.3306], ["H", 0.3333, 0.5, 0.3306], ["H", 0.5, 0.8333, 0.3306], ["H", 0.6667, 0.6667, 0.3306], ["H", 0.6667, 0.1667, 0.3306], ["H", 0.8333, 0.5, 0.3306], ["H", 0.0, 0.8333, 0.3306], ["H", 1.0, 0.3333, 0.3306], ["Ga", 0.0003, 0.5007, 0.0018], ["Ga", 0.1627, 0.8311, 1.0], ["Ga", 0.995, 0.9941, 0.9985], ["Ga", 0.1648, 0.3274, 0.9993], ["Ga", 0.3311, 0.6631, 0.0013], ["Ga", 0.3314, 0.166, 0.9993], ["Ga", 0.4987, 0.4964, 0.9988], ["Ga", 0.6664, 0.8315, 0.0001], ["Ga", 0.4969, 0.9965, 0.0012], ["Ga", 0.6657, 0.3293, 0.0002], ["Ga", 0.8315, 0.6615, 0.9989], ["Ga", 0.8346, 0.1658, 0.002], ["N", 0.1687, 0.6684, 0.014], ["N", 0.3301, 0.9984, 0.0124], ["N", 0.1626, 0.161, 0.013], ["N", 0.3321, 0.4953, 0.013], ["N", 0.4983, 0.8303, 0.0134], ["N", 0.4998, 0.3321, 0.0128], ["N", 0.666, 0.6632, 0.0122], ["N", 0.8295, 0.9969, 0.0137], ["N", 0.6651, 0.1634, 0.014], ["N", 0.8308, 0.4964, 0.0135], ["N", 0.9952, 0.8282, 0.0131], ["N", 0.0017, 0.3333, 0.0134], ["Ga", 0.1674, 0.6676, 0.054], ["Ga", 0.3325, 1.0, 0.0533], ["Ga", 0.1658, 0.1656, 0.0531], ["Ga", 0.3333, 0.4989, 0.0533], ["Ga", 0.5002, 0.8331, 0.0537], ["Ga", 0.5, 0.3334, 0.0532], ["Ga", 0.6669, 0.6659, 0.053], ["Ga", 0.8331, 0.9992, 0.0537], ["Ga", 0.6667, 0.1666, 0.0539], ["Ga", 0.8327, 0.4998, 0.0536], ["Ga", 0.999, 0.8328, 0.0532], ["Ga", 0.0009, 0.3335, 0.0538], ["N", 0.0, 0.5, 0.0669], ["N", 0.1667, 0.8333, 0.0669], ["N", 0.0, 0.0, 0.0669], ["N", 0.1667, 0.3333, 0.0669], ["N", 0.3333, 0.6667, 0.0669], ["N", 0.3333, 0.1667, 0.0669], ["N", 0.5, 0.5, 0.0669], ["N", 0.6667, 0.8333, 0.0669], ["N", 0.5, 0.0, 0.0669], ["N", 0.6667, 0.3333, 0.0669], ["N", 0.8333, 0.6667, 0.0669], ["N", 0.8333, 0.1667, 0.0669], ["Ga", 0.0, 0.5, 0.1073], ["Ga", 0.1667, 0.8333, 0.1073], ["Ga", 0.0, 0.0, 0.1073], ["Ga", 0.1667, 0.3333, 0.1073], ["Ga", 0.3333, 0.6667, 0.1073], ["Ga", 0.3333, 0.1667, 0.1073], ["Ga", 0.5, 0.5, 0.1073], ["Ga", 0.6667, 0.8333, 0.1073], ["Ga", 0.5, 0.0, 0.1073], ["Ga", 0.6667, 0.3333, 0.1073], ["Ga", 0.8333, 0.6667, 0.1073], ["Ga", 0.8333, 0.1667, 0.1073], ["N", 0.1667, 0.6667, 0.1205], ["N", 0.3333, 1.0, 0.1205], ["N", 0.1667, 0.1667, 0.1205], ["N", 0.3333, 0.5, 0.1205], ["N", 0.5, 0.8333, 0.1205], ["N", 0.5, 0.3333, 0.1205], ["N", 0.6667, 0.6667, 0.1205], ["N", 0.8333, 1.0, 0.1205], ["N", 0.6667, 0.1667, 0.1205], ["N", 0.8333, 0.5, 0.1205], ["N", 0.0, 0.8333, 0.1205], ["N", 1.0, 0.3333, 0.1205], ["Ga", 0.1667, 0.6667, 0.1609], ["Ga", 0.3333, 1.0, 0.1609], ["Ga", 0.1667, 0.1667, 0.1609], ["Ga", 0.3333, 0.5, 0.1609], ["Ga", 0.5, 0.8333, 0.1609], ["Ga", 0.5, 0.3333, 0.1609], ["Ga", 0.6667, 0.6667, 0.1609], ["Ga", 0.8333, 1.0, 0.1609], ["Ga", 0.6667, 0.1667, 0.1609], ["Ga", 0.8333, 0.5, 0.1609], ["Ga", 0.0, 0.8333, 0.1609], ["Ga", 1.0, 0.3333, 0.1609], ["N", 0.0, 0.5, 0.1741], ["N", 0.1667, 0.8333, 0.1741], ["N", 0.0, 0.0, 0.1741], ["N", 0.1667, 0.3333, 0.1741], ["N", 0.3333, 0.6667, 0.1741], ["N", 0.3333, 0.1667, 0.1741], ["N", 0.5, 0.5, 0.1741], ["N", 0.6667, 0.8333, 0.1741], ["N", 0.5, 0.0, 0.1741], ["N", 0.6667, 0.3333, 0.1741], ["N", 0.8333, 0.6667, 0.1741], ["N", 0.8333, 0.1667, 0.1741], ["Ga", 0.0, 0.5, 0.2145], ["Ga", 0.1667, 0.8333, 0.2145], ["Ga", 0.0, 0.0, 0.2145], ["Ga", 0.1667, 0.3333, 0.2145], ["Ga", 0.3333, 0.6667, 0.2145], ["Ga", 0.3333, 0.1667, 0.2145], ["Ga", 0.5, 0.5, 0.2145], ["Ga", 0.6667, 0.8333, 0.2145], ["Ga", 0.5, 0.0, 0.2145], ["Ga", 0.6667, 0.3333, 0.2145], ["Ga", 0.8333, 0.6667, 0.2145], ["Ga", 0.8333, 0.1667, 0.2145], ["N", 0.1667, 0.6667, 0.2278], ["N", 0.3333, 1.0, 0.2278], ["N", 0.1667, 0.1667, 0.2278], ["N", 0.3333, 0.5, 0.2278], ["N", 0.5, 0.8333, 0.2278], ["N", 0.5, 0.3333, 0.2278], ["N", 0.6667, 0.6667, 0.2278], ["N", 0.8333, 1.0, 0.2278], ["N", 0.6667, 0.1667, 0.2278], ["N", 0.8333, 0.5, 0.2278], ["N", 0.0, 0.8333, 0.2278], ["N", 1.0, 0.3333, 0.2278], ["H", 0.3333, 1.0, 0.2488], ["H", 0.1667, 0.1667, 0.2488], ["H", 0.3333, 0.5, 0.2488], ["H", 0.5, 0.8333, 0.2488], ["H", 0.6667, 0.6667, 0.2488], ["H", 0.6667, 0.1667, 0.2488], ["H", 0.8333, 0.5, 0.2488], ["H", 0.0, 0.8333, 0.2488], ["H", 1.0, 0.3333, 0.2488], ["O", 0.7313, 0.4334, 0.8757], ["O", 0.8417, 0.9275, 0.8911], ["O", 0.6419, 0.6234, 0.9096], ["O", 0.3707, 0.5402, 0.6582], ["Tb", 0.6638, 0.4344, 0.9266], ["O", 0.3343, 0.1935, 0.9619], ["Nb", 0.0145, 0.9862, 0.8062], ["Tb", 0.2572, 0.9526, 0.7607], ["O", 0.5304, 0.5221, 0.6141], ["O", 0.6695, 0.3275, 0.6183], ["O", 0.8795, 0.2758, 0.7815], ["Nb", 0.9151, 0.6489, 0.7052], ["O", 0.6136, 0.2187, 0.7516], ["O", 0.1043, 0.7775, 0.7091], ["O", 0.1713, 0.7622, 0.8611], ["Tb", 0.8263, 0.1665, 0.8222], ["Nb", 0.9119, 0.644, 0.7729], ["O", 0.6931, 0.2896, 0.8233], ["O", 0.9359, 0.5777, 0.8136], ["Tb", 0.544, 0.2911, 0.7904], ["O", 0.8834, 0.7778, 0.7936], ["Tb", 0.4373, 0.5224, 0.8799], ["O", 0.1044, 0.019, 0.773], ["O", 0.1752, 0.6817, 0.918], ["O", 0.756, 0.4507, 0.7743], ["O", 0.1277, 0.9724, 0.8317], ["Nb", 0.6664, 0.1366, 0.9445], ["O", 0.4499, 0.3467, 0.9089], ["O", 0.2081, 0.3613, 0.6189], ["O", 0.8412, 0.6798, 0.739], ["Nb", 0.2525, 0.3452, 0.8124], ["O", 0.3197, 0.4812, 0.9194], ["O", 0.3127, 0.7903, 0.8139], ["O", 0.6665, 0.2369, 0.9114], ["Tb", 0.8119, 0.5103, 0.6422], ["O", 0.2151, 0.4858, 0.8061], ["O", 0.7708, 0.1536, 0.867], ["O", 0.9423, 0.4187, 0.854], ["O", 0.4948, 0.4996, 0.9595], ["Nb", 0.8279, 0.1855, 0.682], ["O", 0.6568, 0.8337, 0.62], ["O", 0.1254, 0.8122, 0.9623], ["O", 0.2753, 0.5927, 0.8668], ["O", 0.065, 0.1865, 0.8142], ["O", 0.8384, 0.687, 0.6183], ["Nb", 0.801, 0.7451, 0.8869], ["Nb", 0.4851, 0.6597, 0.9418], ["O", 0.9439, 0.5118, 0.74], ["Nb", 0.8442, 0.3285, 0.8876], ["O", 0.9018, 0.4887, 0.9168], ["Nb", 0.2756, 0.8706, 0.6858], ["Tb", 0.1559, 0.5049, 0.644], ["O", 0.3365, 0.6464, 0.9625], ["O", 0.8671, 0.4876, 0.6857], ["O", 0.0214, 0.5317, 0.9646], ["O", 0.3474, 0.0042, 0.7196], ["Tb", 0.6378, 0.9311, 0.88], ["O", 0.8335, 0.6927, 0.8524], ["Nb", 0.7732, 0.4719, 0.8375], ["Nb", 0.8167, 0.3313, 0.7523], ["O", 0.103, 0.7404, 0.7718], ["Tb", 0.8425, 0.8655, 0.6436], ["O", 0.9846, 0.3194, 0.6657], ["Nb", 0.4813, 0.859, 0.7941], ["Nb", 0.9961, 0.6703, 0.9403], ["O", 0.7013, 0.0209, 0.9211], ["Tb", 0.3207, 0.9647, 0.8375], ["Tb", 0.118, 0.4625, 0.9349], ["O", 0.5345, 0.7283, 0.7935], ["O", 0.8022, 0.013, 0.6731], ["O", 0.664, 0.3066, 0.9623], ["O", 0.2813, 0.9938, 0.6612], ["O", 0.9434, 0.7523, 0.9097], ["O", 0.1616, 0.3225, 0.961], ["O", 0.4679, 0.747, 0.9077], ["O", 0.4627, 0.9079, 0.7582], ["O", 0.9564, 0.9757, 0.9626], ["Tb", 0.4886, 0.164, 0.644], ["O", 0.4321, 0.9267, 0.8743], ["O", 0.4917, 0.9893, 0.6198], ["Tb", 0.4685, 0.8019, 0.6434], ["O", 0.9926, 0.0073, 0.6179], ["O", 0.3682, 0.3312, 0.787], ["O", 0.8288, 0.6229, 0.9602], ["O", 0.4922, 0.3548, 0.6623], ["O", 0.4654, 0.9019, 0.6856], ["Tb", 0.6928, 0.7249, 0.8199], ["O", 0.9653, 0.2902, 0.9084], ["O", 0.6332, 0.4938, 0.8202], ["O", 0.8585, 0.7197, 0.6763], ["O", 0.5084, 0.0071, 0.9628], ["O", 0.3386, 0.3734, 0.846], ["O", 0.8096, 0.1981, 0.7222], ["O", 0.6282, 0.7958, 0.9623], ["O", 0.605, 0.9965, 0.8177], ["O", 0.3123, 0.6687, 0.6149], ["O", 0.6607, 0.1799, 0.6743], ["Nb", 0.2891, 0.7435, 0.8865], ["O", 0.152, 0.1686, 0.9148], ["Tb", 0.1287, 0.5902, 0.8299], ["Tb", 0.5571, 0.0454, 0.7213], ["Tb", 0.9322, 0.0766, 0.9295], ["O", 0.3885, 0.0656, 0.7972], ["O", 0.3576, 0.2191, 0.6174], ["O", 0.8328, 0.9599, 0.8191], ["O", 0.9866, 0.5105, 0.6193], ["Nb", 0.3953, 0.4065, 0.6385], ["Nb", 0.3008, 0.292, 0.9344], ["O", 0.6139, 0.7284, 0.8618], ["O", 0.8346, 0.1768, 0.9633], ["O", 0.227, 0.7091, 0.6652]]}, "structure_after_r2scan": {"lattice_angstrom": [[9.567, 5.524, 0.0], [-9.567, 5.524, 0.0], [0.0, 0.0, 48.422]], "sites_fractional": [["Ga", 0.9981, 0.5014, 0.5807], ["Ga", 0.1678, 0.8353, 0.5734], ["Ga", 0.0028, 0.0041, 0.5817], ["Ga", 0.173, 0.3368, 0.5822], ["Ga", 0.3337, 0.6672, 0.5808], ["Ga", 0.3347, 0.176, 0.5811], ["Ga", 0.5045, 0.5049, 0.578], ["Ga", 0.6647, 0.8321, 0.5809], ["Ga", 0.5011, 0.9993, 0.5808], ["Ga", 0.6646, 0.3354, 0.5789], ["Ga", 0.8339, 0.6692, 0.5803], ["Ga", 0.8341, 0.1679, 0.5731], ["N", 0.1658, 0.6666, 0.5661], ["N", 0.3357, 0.0055, 0.5674], ["N", 0.1661, 0.1692, 0.5669], ["N", 0.3345, 0.5029, 0.5661], ["N", 0.5, 0.8343, 0.5665], ["N", 0.5005, 0.3361, 0.565], ["N", 0.671, 0.672, 0.5657], ["N", 0.8327, 0.9996, 0.5665], ["N", 0.6658, 0.1666, 0.5659], ["N", 0.834, 0.5023, 0.5662], ["N", 0.0012, 0.8365, 0.5662], ["N", 0.0039, 0.3359, 0.5672], ["Ga", 0.1669, 0.6653, 0.5256], ["Ga", 0.3354, 0.0029, 0.526], ["Ga", 0.1667, 0.1674, 0.5268], ["Ga", 0.3335, 0.5003, 0.5263], ["Ga", 0.5001, 0.833, 0.5265], ["Ga", 0.4998, 0.3339, 0.5257], ["Ga", 0.6672, 0.6673, 0.526], ["Ga", 0.8329, 0.9978, 0.5258], ["Ga", 0.6651, 0.1667, 0.5254], ["Ga", 0.8334, 0.5007, 0.5263], ["Ga", 0.9984, 0.8336, 0.5257], ["Ga", 0.003, 0.3354, 0.526], ["N", 0.0, 0.5, 0.5126], ["N", 0.1667, 0.8333, 0.5126], ["N", 0.0, 0.0, 0.5126], ["N", 0.1667, 0.3333, 0.5126], ["N", 0.3333, 0.6667, 0.5126], ["N", 0.3333, 0.1667, 0.5126], ["N", 0.5, 0.5, 0.5126], ["N", 0.6667, 0.8333, 0.5126], ["N", 0.5, 0.0, 0.5126], ["N", 0.6667, 0.3333, 0.5126], ["N", 0.8333, 0.6667, 0.5126], ["N", 0.8333, 0.1667, 0.5126], ["Ga", 0.0, 0.5, 0.4722], ["Ga", 0.1667, 0.8333, 0.4722], ["Ga", 0.0, 0.0, 0.4722], ["Ga", 0.1667, 0.3333, 0.4722], ["Ga", 0.3333, 0.6667, 0.4722], ["Ga", 0.3333, 0.1667, 0.4722], ["Ga", 0.5, 0.5, 0.4722], ["Ga", 0.6667, 0.8333, 0.4722], ["Ga", 0.5, 0.0, 0.4722], ["Ga", 0.6667, 0.3333, 0.4722], ["Ga", 0.8333, 0.6667, 0.4722], ["Ga", 0.8333, 0.1667, 0.4722], ["N", 0.1667, 0.6667, 0.4589], ["N", 0.3333, 1.0, 0.4589], ["N", 0.1667, 0.1667, 0.4589], ["N", 0.3333, 0.5, 0.4589], ["N", 0.5, 0.8333, 0.4589], ["N", 0.5, 0.3333, 0.4589], ["N", 0.6667, 0.6667, 0.4589], ["N", 0.8333, 1.0, 0.4589], ["N", 0.6667, 0.1667, 0.4589], ["N", 0.8333, 0.5, 0.4589], ["N", 0.0, 0.8333, 0.4589], ["N", 1.0, 0.3333, 0.4589], ["Ga", 0.1667, 0.6667, 0.4185], ["Ga", 0.3333, 1.0, 0.4185], ["Ga", 0.1667, 0.1667, 0.4185], ["Ga", 0.3333, 0.5, 0.4185], ["Ga", 0.5, 0.8333, 0.4185], ["Ga", 0.5, 0.3333, 0.4185], ["Ga", 0.6667, 0.6667, 0.4185], ["Ga", 0.8333, 1.0, 0.4185], ["Ga", 0.6667, 0.1667, 0.4185], ["Ga", 0.8333, 0.5, 0.4185], ["Ga", 0.0, 0.8333, 0.4185], ["Ga", 1.0, 0.3333, 0.4185], ["N", 0.0, 0.5, 0.4053], ["N", 0.1667, 0.8333, 0.4053], ["N", 0.0, 0.0, 0.4053], ["N", 0.1667, 0.3333, 0.4053], ["N", 0.3333, 0.6667, 0.4053], ["N", 0.3333, 0.1667, 0.4053], ["N", 0.5, 0.5, 0.4053], ["N", 0.6667, 0.8333, 0.4053], ["N", 0.5, 0.0, 0.4053], ["N", 0.6667, 0.3333, 0.4053], ["N", 0.8333, 0.6667, 0.4053], ["N", 0.8333, 0.1667, 0.4053], ["Ga", 0.0, 0.5, 0.3649], ["Ga", 0.1667, 0.8333, 0.3649], ["Ga", 0.0, 0.0, 0.3649], ["Ga", 0.1667, 0.3333, 0.3649], ["Ga", 0.3333, 0.6667, 0.3649], ["Ga", 0.3333, 0.1667, 0.3649], ["Ga", 0.5, 0.5, 0.3649], ["Ga", 0.6667, 0.8333, 0.3649], ["Ga", 0.5, 0.0, 0.3649], ["Ga", 0.6667, 0.3333, 0.3649], ["Ga", 0.8333, 0.6667, 0.3649], ["Ga", 0.8333, 0.1667, 0.3649], ["N", 0.1667, 0.6667, 0.3517], ["N", 0.3333, 1.0, 0.3517], ["N", 0.1667, 0.1667, 0.3517], ["N", 0.3333, 0.5, 0.3517], ["N", 0.5, 0.8333, 0.3517], ["N", 0.5, 0.3333, 0.3517], ["N", 0.6667, 0.6667, 0.3517], ["N", 0.8333, 1.0, 0.3517], ["N", 0.6667, 0.1667, 0.3517], ["N", 0.8333, 0.5, 0.3517], ["N", 0.0, 0.8333, 0.3517], ["N", 1.0, 0.3333, 0.3517], ["H", 0.3333, 1.0, 0.3306], ["H", 0.1667, 0.1667, 0.3306], ["H", 0.3333, 0.5, 0.3306], ["H", 0.5, 0.8333, 0.3306], ["H", 0.6667, 0.6667, 0.3306], ["H", 0.6667, 0.1667, 0.3306], ["H", 0.8333, 0.5, 0.3306], ["H", 0.0, 0.8333, 0.3306], ["H", 1.0, 0.3333, 0.3306], ["Ga", 0.0016, 0.5023, 0.0019], ["Ga", 0.164, 0.8323, 0.0002], ["Ga", 0.9963, 0.9951, 0.9985], ["Ga", 0.1661, 0.3283, 0.9993], ["Ga", 0.333, 0.6641, 0.0011], ["Ga", 0.3325, 0.1671, 0.9992], ["Ga", 0.4998, 0.4973, 0.9988], ["Ga", 0.6676, 0.8322, 0.0001], ["Ga", 0.4984, 0.9976, 0.001], ["Ga", 0.6668, 0.3299, 0.0001], ["Ga", 0.8325, 0.6621, 0.9991], ["Ga", 0.8356, 0.1667, 0.0019], ["N", 0.1706, 0.6697, 0.014], ["N", 0.3318, 0.9998, 0.0124], ["N", 0.1642, 0.1623, 0.0129], ["N", 0.3333, 0.4963, 0.0129], ["N", 0.4997, 0.8314, 0.0133], ["N", 0.501, 0.333, 0.0127], ["N", 0.667, 0.6639, 0.0123], ["N", 0.8308, 0.9979, 0.0136], ["N", 0.6663, 0.1641, 0.014], ["N", 0.8318, 0.497, 0.0136], ["N", 0.9961, 0.8288, 0.0132], ["N", 0.0029, 0.3345, 0.0133], ["Ga", 0.1677, 0.6678, 0.054], ["Ga", 0.3328, 0.0003, 0.0533], ["Ga", 0.166, 0.1658, 0.0531], ["Ga", 0.3334, 0.4989, 0.0533], ["Ga", 0.5003, 0.8332, 0.0537], ["Ga", 0.5001, 0.3336, 0.0532], ["Ga", 0.6669, 0.666, 0.0531], ["Ga", 0.8332, 0.9994, 0.0536], ["Ga", 0.6667, 0.1667, 0.0539], ["Ga", 0.8327, 0.4999, 0.0537], ["Ga", 0.999, 0.8328, 0.0533], ["Ga", 0.0011, 0.3336, 0.0537], ["N", 0.0, 0.5, 0.0669], ["N", 0.1667, 0.8333, 0.0669], ["N", 0.0, 0.0, 0.0669], ["N", 0.1667, 0.3333, 0.0669], ["N", 0.3333, 0.6667, 0.0669], ["N", 0.3333, 0.1667, 0.0669], ["N", 0.5, 0.5, 0.0669], ["N", 0.6667, 0.8333, 0.0669], ["N", 0.5, 0.0, 0.0669], ["N", 0.6667, 0.3333, 0.0669], ["N", 0.8333, 0.6667, 0.0669], ["N", 0.8333, 0.1667, 0.0669], ["Ga", 0.0, 0.5, 0.1073], ["Ga", 0.1667, 0.8333, 0.1073], ["Ga", 0.0, 0.0, 0.1073], ["Ga", 0.1667, 0.3333, 0.1073], ["Ga", 0.3333, 0.6667, 0.1073], ["Ga", 0.3333, 0.1667, 0.1073], ["Ga", 0.5, 0.5, 0.1073], ["Ga", 0.6667, 0.8333, 0.1073], ["Ga", 0.5, 0.0, 0.1073], ["Ga", 0.6667, 0.3333, 0.1073], ["Ga", 0.8333, 0.6667, 0.1073], ["Ga", 0.8333, 0.1667, 0.1073], ["N", 0.1667, 0.6667, 0.1205], ["N", 0.3333, 1.0, 0.1205], ["N", 0.1667, 0.1667, 0.1205], ["N", 0.3333, 0.5, 0.1205], ["N", 0.5, 0.8333, 0.1205], ["N", 0.5, 0.3333, 0.1205], ["N", 0.6667, 0.6667, 0.1205], ["N", 0.8333, 1.0, 0.1205], ["N", 0.6667, 0.1667, 0.1205], ["N", 0.8333, 0.5, 0.1205], ["N", 0.0, 0.8333, 0.1205], ["N", 1.0, 0.3333, 0.1205], ["Ga", 0.1667, 0.6667, 0.1609], ["Ga", 0.3333, 1.0, 0.1609], ["Ga", 0.1667, 0.1667, 0.1609], ["Ga", 0.3333, 0.5, 0.1609], ["Ga", 0.5, 0.8333, 0.1609], ["Ga", 0.5, 0.3333, 0.1609], ["Ga", 0.6667, 0.6667, 0.1609], ["Ga", 0.8333, 1.0, 0.1609], ["Ga", 0.6667, 0.1667, 0.1609], ["Ga", 0.8333, 0.5, 0.1609], ["Ga", 0.0, 0.8333, 0.1609], ["Ga", 1.0, 0.3333, 0.1609], ["N", 0.0, 0.5, 0.1741], ["N", 0.1667, 0.8333, 0.1741], ["N", 0.0, 0.0, 0.1741], ["N", 0.1667, 0.3333, 0.1741], ["N", 0.3333, 0.6667, 0.1741], ["N", 0.3333, 0.1667, 0.1741], ["N", 0.5, 0.5, 0.1741], ["N", 0.6667, 0.8333, 0.1741], ["N", 0.5, 0.0, 0.1741], ["N", 0.6667, 0.3333, 0.1741], ["N", 0.8333, 0.6667, 0.1741], ["N", 0.8333, 0.1667, 0.1741], ["Ga", 0.0, 0.5, 0.2145], ["Ga", 0.1667, 0.8333, 0.2145], ["Ga", 0.0, 0.0, 0.2145], ["Ga", 0.1667, 0.3333, 0.2145], ["Ga", 0.3333, 0.6667, 0.2145], ["Ga", 0.3333, 0.1667, 0.2145], ["Ga", 0.5, 0.5, 0.2145], ["Ga", 0.6667, 0.8333, 0.2145], ["Ga", 0.5, 0.0, 0.2145], ["Ga", 0.6667, 0.3333, 0.2145], ["Ga", 0.8333, 0.6667, 0.2145], ["Ga", 0.8333, 0.1667, 0.2145], ["N", 0.1667, 0.6667, 0.2278], ["N", 0.3333, 1.0, 0.2278], ["N", 0.1667, 0.1667, 0.2278], ["N", 0.3333, 0.5, 0.2278], ["N", 0.5, 0.8333, 0.2278], ["N", 0.5, 0.3333, 0.2278], ["N", 0.6667, 0.6667, 0.2278], ["N", 0.8333, 1.0, 0.2278], ["N", 0.6667, 0.1667, 0.2278], ["N", 0.8333, 0.5, 0.2278], ["N", 0.0, 0.8333, 0.2278], ["N", 1.0, 0.3333, 0.2278], ["H", 0.3333, 1.0, 0.2488], ["H", 0.1667, 0.1667, 0.2488], ["H", 0.3333, 0.5, 0.2488], ["H", 0.5, 0.8333, 0.2488], ["H", 0.6667, 0.6667, 0.2488], ["H", 0.6667, 0.1667, 0.2488], ["H", 0.8333, 0.5, 0.2488], ["H", 0.0, 0.8333, 0.2488], ["H", 1.0, 0.3333, 0.2488], ["O", 0.7313, 0.4354, 0.8757], ["O", 0.8474, 0.9324, 0.8911], ["O", 0.6427, 0.6279, 0.9104], ["O", 0.3554, 0.5159, 0.6619], ["Tb", 0.667, 0.4385, 0.9269], ["O", 0.3365, 0.1941, 0.9618], ["Nb", 0.022, 0.9974, 0.806], ["Tb", 0.2675, 0.9482, 0.7654], ["O", 0.52, 0.5187, 0.6156], ["O", 0.6606, 0.3249, 0.6158], ["O", 0.8783, 0.2685, 0.7778], ["Nb", 0.9348, 0.6355, 0.701], ["O", 0.6102, 0.2163, 0.7501], ["O", 0.0965, 0.8051, 0.7026], ["O", 0.1795, 0.7738, 0.8625], ["Tb", 0.8332, 0.1761, 0.8211], ["Nb", 0.9152, 0.656, 0.7723], ["O", 0.7038, 0.2981, 0.8219], ["O", 0.9404, 0.5876, 0.8142], ["Tb", 0.5535, 0.3039, 0.7892], ["O", 0.8881, 0.7881, 0.7931], ["Tb", 0.44, 0.5276, 0.8798], ["O", 0.1176, 0.0227, 0.7737], ["O", 0.1785, 0.687, 0.9187], ["O", 0.7736, 0.4562, 0.7713], ["O", 0.1275, 0.9784, 0.8324], ["Nb", 0.6686, 0.1383, 0.9443], ["O", 0.4521, 0.3477, 0.9085], ["O", 0.2027, 0.3638, 0.6194], ["O", 0.8666, 0.6837, 0.7376], ["Nb", 0.2594, 0.3594, 0.8109], ["O", 0.3233, 0.484, 0.9194], ["O", 0.3062, 0.8096, 0.8131], ["O", 0.6698, 0.2407, 0.9113], ["Tb", 0.8179, 0.4931, 0.6413], ["O", 0.2168, 0.4973, 0.8055], ["O", 0.7816, 0.1645, 0.8665], ["O", 0.9462, 0.4304, 0.8544], ["O", 0.4964, 0.4993, 0.9594], ["Nb", 0.8305, 0.1829, 0.678], ["O", 0.6576, 0.8267, 0.6188], ["O", 0.1287, 0.8165, 0.9626], ["O", 0.2821, 0.6029, 0.8671], ["O", 0.0731, 0.1968, 0.8128], ["O", 0.8397, 0.6751, 0.6178], ["Nb", 0.8015, 0.7488, 0.8873], ["Nb", 0.4903, 0.6626, 0.9415], ["O", 0.9239, 0.482, 0.7277], ["Nb", 0.8475, 0.3345, 0.888], ["O", 0.9062, 0.4919, 0.917], ["Nb", 0.2846, 0.8969, 0.6854], ["Tb", 0.1584, 0.5138, 0.6485], ["O", 0.3412, 0.6477, 0.9625], ["O", 0.9846, 0.5442, 0.675], ["O", 0.0225, 0.5346, 0.9648], ["O", 0.3448, 0.9856, 0.7233], ["Tb", 0.6437, 0.9408, 0.8782], ["O", 0.8366, 0.6948, 0.8531], ["Nb", 0.7811, 0.4782, 0.8376], ["Nb", 0.8119, 0.3242, 0.7487], ["O", 0.1034, 0.7282, 0.769], ["Tb", 0.8314, 0.8421, 0.643], ["O", 0.0094, 0.2935, 0.6691], ["Nb", 0.4837, 0.8589, 0.7989], ["Nb", 0.9992, 0.6746, 0.9408], ["O", 0.7033, 0.0251, 0.9203], ["Tb", 0.3264, 0.9837, 0.8408], ["Tb", 0.1212, 0.4661, 0.9349], ["O", 0.518, 0.7155, 0.7993], ["O", 0.7647, 0.9968, 0.668], ["O", 0.6664, 0.3075, 0.9623], ["O", 0.2719, 0.0035, 0.6597], ["O", 0.9417, 0.751, 0.9102], ["O", 0.1636, 0.324, 0.9609], ["O", 0.4715, 0.7494, 0.9076], ["O", 0.4801, 0.9102, 0.7627], ["O", 0.9625, 0.9795, 0.9625], ["Tb", 0.498, 0.1683, 0.6447], ["O", 0.4372, 0.9369, 0.8764], ["O", 0.5007, 0.9977, 0.6184], ["Tb", 0.4885, 0.8302, 0.6438], ["O", 0.983, 0.9902, 0.6182], ["O", 0.3758, 0.3465, 0.7859], ["O", 0.8308, 0.6258, 0.9604], ["O", 0.484, 0.3444, 0.6634], ["O", 0.4953, 0.9883, 0.6804], ["Tb", 0.7001, 0.7301, 0.8207], ["O", 0.9695, 0.2947, 0.9083], ["O", 0.645, 0.5021, 0.8183], ["O", 0.8178, 0.6541, 0.6763], ["O", 0.5111, 0.0075, 0.9626], ["O", 0.3454, 0.3852, 0.8445], ["O", 0.792, 0.185, 0.7184], ["O", 0.6322, 0.7979, 0.9622], ["O", 0.6077, 0.9903, 0.8237], ["O", 0.3208, 0.6793, 0.6177], ["O", 0.7297, 0.2604, 0.6639], ["Nb", 0.2959, 0.7519, 0.8878], ["O", 0.1575, 0.1734, 0.9145], ["Tb", 0.1327, 0.6016, 0.8308], ["Tb", 0.5598, 0.0307, 0.724], ["Tb", 0.9364, 0.0816, 0.9294], ["O", 0.4029, 0.0836, 0.8003], ["O", 0.3539, 0.2135, 0.6177], ["O", 0.8377, 0.9684, 0.8175], ["O", 0.9928, 0.4975, 0.6181], ["Nb", 0.3853, 0.3962, 0.6397], ["Nb", 0.3051, 0.2951, 0.9346], ["O", 0.6223, 0.7337, 0.8626], ["O", 0.836, 0.177, 0.9632], ["O", 0.277, 0.7387, 0.67]]}, "definitions": "The barrier for holes is the channel's valence edge less the insulator's, and that for electrons is the insulator's conduction edge less the channel's. By our own rule, the glass's valence edge passes over one filled level for every 20 anions, which in oxides usually puts it 0.2 to 0.7 eV under the highest, and with nitrogen can put it further. Its conduction edge passes over up to as many empty levels that are spread over fewer than ten atoms.", "run_times": ["r²SCAN and HSE06 on the channel's crystal in our DFT code (4 atoms): 11 s on 16 vCPUs (Intel Xeon).", "melt, quench and vibrations of the glass with PET-MAD, 6 runs (96 atoms): 1,509 to 1,720 s each on 4 vCPUs (AMD EPYC).", "r²SCAN relaxation of the glass in our DFT code, 6 runs (96 atoms): 305 to 923 s each on 16 vCPUs (Intel Xeon).", "levels of the glass in our DFT code, once with HSE06 and twice with dielectric-dependent PBE0, 6 runs (96 atoms): 294 to 570 s each on 16 vCPUs (Intel Xeon).", "melt and quench of the insulator on the channel with PET-MAD, 10 runs (279 atoms): 774 to 1,708 s each on 16 vCPUs (AMD EPYC).", "r²SCAN relaxation of the stack in our DFT code, 10 runs (369 atoms): 522 to 1,020 s each on 16 vCPUs (Intel Xeon)."]}